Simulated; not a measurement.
{"molecule": "TaMe2", "what": "How dimethyltantalum ionises, takes up an electron and breaks into ions, in the gas", "formula": "C2H6Ta", "ligands": {"Me": "methyl"}, "about": "Each species is calculated as one molecule in vacuum, in its lowest form found. Molecules are chosen to fill series, and some have never been made.", "series": ["The ions of MMe2, in the gas", "The ions of TaX2, in the gas", "The ions of TaMeₙ, in the gas", "The ions of TaMe₂₋ₙClₙ, in the gas", "Ions by the loss of Me from MMe2, in the gas", "Ions by the loss of X from TaX2, in the gas", "Ions by the loss of Me from TaMeₙ, in the gas"], "method": {"program": "PySCF 2.15.1, with density fitting. Our own code converges most of its orbitals, by direct minimisation, moves the atoms, and does some of its sums in a faster order.", "structures": "Relaxed in ωB97X-D3(BJ) and def2-TZVP (def2-SVP on C and H past 12 atoms), with core potentials beyond Kr, and with diffuse s and p functions for an anion. Differences of its forces gave the harmonic vibrations. Hirshfeld's charges and spins rest on spherical, spin-restricted Hartree–Fock atoms in their ground configurations, with fractional fillings.", "search": "A neutral's shapes, conformers and spins were searched with the learned potential OrbMol-v2, and then with DFT. Each ion was relaxed in its likely spins, first in def2-SVP, from the neutral's structure, from forms that the potential proposed and, with up to 8 atoms, from stretched and bent ones. It's the lowest form that any start reached, even if its bonds changed. Other isomers weren't searched for, and may lie lower.", "energies": "Differences of single points on those structures, with all electrons and scalar relativity (X2C), in x2c-TZVPPall with diffuse s, p and d functions (on H, x2c-TZVPall with a diffuse s). Each electronic state is the lowest found in ωB97X-D3(BJ), and the other methods start from it. Open shells are unrestricted, and so is a singlet where that was found to lower it. The main method is ωB97M-V, whose VV10 term is added after convergence, and B2GP-PLYP is a double hybrid. Each species has the spin that is lowest in ωB97M-V, unless all three other functionals put another lower. PBE0, and r²SCAN more so, tend to spread a hole or an extra electron too widely, which makes such ions too stable. An anion counts only if it holds its electron, in ωB97M-V and at its own structure, since the energy of one that doesn't depends on the basis.", "CCSD(T)": "On BHandHLYP's determinant of the same state, in x2c-QZVPPall with diffuse s to f functions (on H, x2c-TZVPPall with diffuse s and p). The empty orbitals are cut to the natural ones with fillings over about 10⁻⁴, and MP2 adds the rest. The valence is correlated, with the outer core of groups 1 to 12 and the filled d shell of groups 13 and 14. It isn't extrapolated to a complete basis.", "shared_terms": "Every method's value includes the same spin–orbit shift, from two-component X2C with Boettger's screening, in a split-valence basis, with 30% exact and 70% non-collinear Slater exchange, whose spin part is scaled where a transition metal's spin would otherwise change. In tests that scaling itself lowered a state by up to 0.14 eV (2% of an ionisation energy), and which states had it isn't recorded. The shift can also miss much of a degenerate level's lowering, which matters most in small radicals of heavy metals. Adiabatic values and thresholds are for 0 K, with the same unscaled zero-point energies. Vertical ones have none. An affinity is positive where the anion lies below the neutral.", "neutrals_whose_search_was_refined_in_PBE0-D3(BJ)_in_dft": ["TaMe2", "TaMe", "CH3"]}, "checks_against_measurements": ["On 24 measured vertical ionisation energies of transition metals' compounds (d⁰ and d¹⁰ halides and oxides, metallocenes and two carbonyls), ωB97M-V is off by a mean of 0.22 eV (2.3%), which passes the limit of 5% that was set beforehand, as do its trends. It had no case like this one, so this counts as unchecked.", "On 23 measured adiabatic ionisation energies of transition metals' compounds (small oxides, carbonyls, Cp compounds and three monofluorides), ωB97M-V is off by a mean of 0.22 eV (2.9%), which passes the limit of 5% that was set beforehand, as do its trends. It had no case like this one, so this counts as unchecked.", "On 36 measured adiabatic electron affinities of transition metals' compounds (mostly oxides and carbonyls, with only two halides), ωB97M-V is off by a mean of 0.20 eV (9.8%), which passes the limit of 12% that was set beforehand, as do its trends. It had no case like this one, so this counts as unchecked.", "On 14 measured vertical detachment energies (two thirds of them of metal halides' closed-shell anions), ωB97M-V is off by a mean of 0.13 eV (2.7%), but that is too few to judge. It gave no value for 1 more. Its mean signed error is -2.0%, and its largest is 0.22 eV. Its differences between related molecules are 17% off, and 5 of the 5 that are clearly not zero have the right sign. The other methods' mean errors are PBE0-D3(BJ) 11.1% on 14, r²SCAN-D4 15.0% on 14, B2GP-PLYP-D3(BJ) 5.4% on 14, CCSD(T) 1.2% on 14.", "On 16 measured thresholds of dissociative ionisation (of halomethanes, three hydrides and three carbonyls), ωB97M-V is off by a mean of 0.25 eV (2.1%), which passes the limit of 3% that was set beforehand, as do its trends. It had no case like this one, so this counts as unchecked.", "Vertical affinities and the other thresholds have no check of their own."], "check_of_the_search": "120 of these molecules, of up to 25 atoms, were drawn at random and calculated again from other starts, with twice the search. Of 63 main-group ones, 59 kept their ionisation energies and adiabatic affinity within 0.05 eV (about 0.5% of an ionisation energy), and in 1 a value changed by over 0.2 eV or only one search found the ion. Of 57 with a transition metal, 54 kept their ionisation energies and adiabatic affinity within 0.05 eV (about 0.5% of an ionisation energy), and in none a value changed by over 0.2 eV or only one search found the ion.", "check_in_a_second_code": "Psi4 1.11 repeated ωB97M-V's single points for 56 small molecules drawn at random, from its own first guess and with no search for the electronic state. Of 99 adiabatic ionisation energies and affinities, 88 agree within 0.02 eV (about 0.2% of an ionisation energy, or 1% of an affinity), and 9 differ by over 0.1 eV. In 8 of those Psi4's total energies are the higher, as they would be if it stopped in a higher state. The median difference is 0.3 meV. ", "doubts": ["Some of these results are doubtful; see the notes after them."], "ionisation": {"vertical_ionisation_energy": {"eV": {"ωB97M-V": 6.8, "PBE0-D3(BJ)": 6.62, "r²SCAN-D4": 6.66, "B2GP-PLYP-D3(BJ)": 6.67, "CCSD(T)": 6.79}, "agreement": "They agree on its sign, and span 0.18 eV (3% of ωB97M-V's).", "of_which_eV": {"spin–orbit": 0.1}}, "adiabatic_ionisation_energy": {"eV": {"ωB97M-V": 6.65, "PBE0-D3(BJ)": 6.46, "r²SCAN-D4": 6.51, "B2GP-PLYP-D3(BJ)": 6.52, "CCSD(T)": 6.67}, "agreement": "They agree on its sign, and span 0.21 eV (3% of ωB97M-V's).", "of_which_eV": {"zero-point": 0.03, "spin–orbit": 0.12}}, "the_ion's_relaxation_from_the_neutral's_structure_in_ωB97M-V_eV": -0.2, "the_orbital_that_is_emptied_in_ωB97M-V": {"percent_on": {"Ta 5d": 50, "Ta 6s": 46}, "rms_radius_Å": 1.7, "without_that_electron_it_is_a": "triplet"}}, "attachment": {"vertical_electron_affinity": {"eV": {"ωB97M-V": 0.33, "PBE0-D3(BJ)": 0.38, "r²SCAN-D4": 0.25, "B2GP-PLYP-D3(BJ)": 0.31, "CCSD(T)": 0.51}, "agreement": "They agree on its sign, and span 0.26 eV (79% of ωB97M-V's).", "of_which_eV": {"spin–orbit": -0.12}}, "adiabatic_electron_affinity": {"eV": {"ωB97M-V": 0.46, "PBE0-D3(BJ)": 0.44, "r²SCAN-D4": 0.29, "B2GP-PLYP-D3(BJ)": 0.44, "CCSD(T)": 0.63}, "agreement": "They agree on its sign, and span 0.34 eV (74% of ωB97M-V's).", "of_which_eV": {"zero-point": 0.06, "spin–orbit": -0.13}}, "anion's_vertical_detachment_energy": {"eV": {"ωB97M-V": 0.56, "PBE0-D3(BJ)": 0.57, "r²SCAN-D4": 0.42, "B2GP-PLYP-D3(BJ)": 0.55, "CCSD(T)": 0.74}, "agreement": "They agree on its sign, and span 0.32 eV (57% of ωB97M-V's).", "of_which_eV": {"spin–orbit": -0.16}}, "the_ion's_relaxation_from_the_neutral's_structure_in_ωB97M-V_eV": -0.07, "the_extra_electron's_orbital_in_the_relaxed_anion_in_ωB97M-V": {"percent_on": {"Ta 5d": 96}, "rms_radius_Å": 1.5, "without_that_electron_it_is_a": "doublet"}}, "breaking": {"a_threshold_is": "The least energy that an electron has to bring, for two parts at rest in their lowest forms. An ion can appear later than that, since no barrier or rate of breaking is calculated, and attachment happens only at the molecule's resonances, which aren't calculated either. A negative threshold means that the step gives out energy. To break a bond into neutrals or an ion pair, an electron usually has to excite the molecule first, which can take several eV more than the energy given. Only the breaks that are listed were calculated, and another, such as one within a ligand or the loss of H2 or HX, may need less.", "breaks": [{"parts": [{"species": "TaMe", "name": "methyltantalum", "spins": {"TaMe": "triplet", "TaMe⁺": "quartet", "TaMe⁻": "quartet"}, "in_ωB97M-V_eV": {"adiabatic ionisation energy": 7.0, "adiabatic electron affinity": 0.49}}, {"species": "CH3", "name": "methyl radical", "spins": {"CH3": "doublet", "CH3⁺": "singlet", "CH3⁻": "singlet"}, "in_ωB97M-V_eV": {"adiabatic ionisation energy": 9.74, "adiabatic electron affinity": 0.05}}], "thresholds": [{"bond dissociation energy at 0 K": "TaMe2 → TaMe + CH3", "eV": {"ωB97M-V": 3.05, "PBE0-D3(BJ)": 3.14, "r²SCAN-D4": 3.23, "B2GP-PLYP-D3(BJ)": 3.02, "CCSD(T)": 2.96}, "agreement": "They agree on its sign, and span 0.27 eV (9% of ωB97M-V's).", "of_which_eV": {"zero-point": -0.12, "spin–orbit": -0.07}}, {"dissociative ionisation": "e⁻ + TaMe2 → TaMe⁺ + CH3 + 2 e⁻", "eV": {"ωB97M-V": 10.05, "PBE0-D3(BJ)": 9.83, "r²SCAN-D4": 9.81, "B2GP-PLYP-D3(BJ)": 9.9, "CCSD(T)": 9.95}, "agreement": "They agree on its sign, and span 0.24 eV (2% of ωB97M-V's).", "of_which_eV": {"zero-point": -0.11, "spin–orbit": 0.14}, "dissociation_energy_of_TaMe2⁺_into_these_in_ωB97M-V_eV": 3.4}, {"dissociative ionisation": "e⁻ + TaMe2 → TaMe + CH3⁺ + 2 e⁻", "eV": {"ωB97M-V": 12.78, "PBE0-D3(BJ)": 13.13, "r²SCAN-D4": 13.38, "B2GP-PLYP-D3(BJ)": 12.79, "CCSD(T)": 12.77}, "agreement": "They agree on its sign, and span 0.61 eV (5% of ωB97M-V's).", "of_which_eV": {"zero-point": -0.08, "spin–orbit": -0.07}, "dissociation_energy_of_TaMe2⁺_into_these_in_ωB97M-V_eV": 6.13}, {"dissociative attachment": "e⁻ + TaMe2 → TaMe⁻ + CH3", "eV": {"ωB97M-V": 2.56, "PBE0-D3(BJ)": 2.46, "r²SCAN-D4": 2.48, "B2GP-PLYP-D3(BJ)": 2.57, "CCSD(T)": 2.32}, "agreement": "They agree on its sign, and span 0.25 eV (10% of ωB97M-V's).", "of_which_eV": {"zero-point": -0.14, "spin–orbit": -0.07}, "dissociation_energy_of_TaMe2⁻_into_these_in_ωB97M-V_eV": 3.01}, {"dissociative attachment": "e⁻ + TaMe2 → TaMe + CH3⁻", "eV": {"ωB97M-V": 3.0, "PBE0-D3(BJ)": 3.21, "r²SCAN-D4": 3.36, "B2GP-PLYP-D3(BJ)": 3.07, "CCSD(T)": 2.91}, "agreement": "They agree on its sign, and span 0.45 eV (15% of ωB97M-V's).", "of_which_eV": {"zero-point": -0.15, "spin–orbit": -0.07}, "dissociation_energy_of_TaMe2⁻_into_these_in_ωB97M-V_eV": 3.45}, {"ion pair": "e⁻ + TaMe2 → TaMe⁺ + CH3⁻ + e⁻", "eV": {"ωB97M-V": 10.0, "PBE0-D3(BJ)": 9.9, "r²SCAN-D4": 9.94, "B2GP-PLYP-D3(BJ)": 9.94, "CCSD(T)": 9.9}, "agreement": "They agree on its sign, and span 0.10 eV (1% of ωB97M-V's).", "of_which_eV": {"zero-point": -0.14, "spin–orbit": 0.14}}]}], "notes": ["In ωB97M-V the lowest dissociative ionisation here is e⁻ + TaMe2 → TaMe⁺ + CH3 + 2 e⁻, at 10.05 eV. It's the lowest in the other methods too.", "In ωB97M-V the lowest dissociative attachment here is e⁻ + TaMe2 → TaMe⁻ + CH3, at 2.56 eV. It's the lowest in the other methods too."]}, "structures": [{"species": "TaMe2", "spin": "doublet", "⟨S²⟩_in_ωB97M-V": 0.86, "spins_relaxed": ["doublet", "quartet"], "electronic_energies_of_other_low_spins_over_this_one_eV": {"quartet": {"ωB97M-V": 0.21, "PBE0-D3(BJ)": 0.0, "r²SCAN-D4": 0.11, "B2GP-PLYP-D3(BJ)": 0.14}}, "in_ωB97X-D3(BJ)": {"parts": [{"part": "Ta", "count": 1, "Hirshfeld_charge_e": 0.32, "Hirshfeld_spin": 0.97}, {"part": "Me", "count": 2, "distances_Å": {"Ta–C": 2.102}, "Hirshfeld_charge_e": -0.16, "Hirshfeld_spin": 0.02}], "angles_degrees": {"C–Ta–C": [132]}, "zero_point_energy_eV": 1.83, "atoms_Å": "Ta 0.000 0.000 0.000; C -0.379 1.083 -1.761; H -1.200 1.789 -1.877; H -0.472 0.291 -2.531; H 0.579 1.609 -1.945; C -0.990 -0.054 1.853; H -1.206 -1.132 1.993; H -0.194 0.219 2.574; H -1.887 0.520 2.082"}}, {"species": "TaMe2⁺", "spin": "triplet", "⟨S²⟩_in_ωB97M-V": 2.0, "spins_relaxed": ["singlet", "triplet"], "electronic_energies_of_other_low_spins_over_this_one_eV": {"singlet": {"ωB97M-V": 0.1, "PBE0-D3(BJ)": 0.17, "r²SCAN-D4": 0.14, "B2GP-PLYP-D3(BJ)": 0.14, "note": "This is a mixture of spins (⟨S²⟩ is 0.86 in ωB97M-V), so the pure singlet's gap may differ much. It's probably about twice as large."}}, "starts_relaxed": {"by the learned potential": 28, "by DFT": 4}, "in_ωB97X-D3(BJ)": {"parts": [{"part": "Ta", "count": 1, "Hirshfeld_charge_e": 0.94, "Hirshfeld_spin": 1.91}, {"part": "Me", "count": 2, "distances_Å": {"Ta–C": 2.068}, "Hirshfeld_charge_e": 0.03, "Hirshfeld_spin": 0.04}], "angles_degrees": {"C–Ta–C": [113]}, "zero_point_energy_eV": 1.858, "atoms_Å": "Ta 0.000 0.000 0.000; C -0.644 -1.818 -0.748; H -1.663 -1.681 -1.145; H -0.689 -2.534 0.089; H -0.010 -2.234 -1.536; C 1.743 0.655 -0.900; H 1.540 1.635 -1.363; H 2.142 -0.020 -1.663; H 2.502 0.792 -0.113"}}, {"species": "TaMe2⁻", "spin": "triplet", "⟨S²⟩_in_ωB97M-V": 2.05, "spins_relaxed": ["singlet", "triplet", "quintet"], "electronic_energies_of_other_low_spins_over_this_one_eV": {"singlet": {"ωB97M-V": 0.32, "PBE0-D3(BJ)": 0.21, "r²SCAN-D4": -0.03, "B2GP-PLYP-D3(BJ)": 0.13, "note": "This is a mixture of spins (⟨S²⟩ is 0.98 in ωB97M-V), so the pure singlet's gap may differ much. It's probably about twice as large."}, "quintet": {"ωB97M-V": 0.52, "PBE0-D3(BJ)": 0.2, "r²SCAN-D4": 0.11, "B2GP-PLYP-D3(BJ)": 0.46}}, "starts_relaxed": {"by the learned potential": 42, "by DFT": 7}, "in_ωB97X-D3(BJ)": {"parts": [{"part": "Ta", "count": 1, "Hirshfeld_charge_e": -0.23, "Hirshfeld_spin": 1.96}, {"part": "Me", "count": 2, "distances_Å": {"Ta–C": 2.184}, "Hirshfeld_charge_e": -0.38, "Hirshfeld_spin": 0.02}], "angles_degrees": {"C–Ta–C": [143]}, "zero_point_energy_eV": 1.775, "atoms_Å": "Ta 0.000 0.000 0.000; C 1.057 -1.589 -1.062; H 0.704 -2.624 -1.080; H 2.091 -1.566 -0.669; H 1.096 -1.209 -2.102; C -1.909 0.511 0.928; H -2.086 1.572 0.667; H -1.671 0.479 2.009; H -2.827 -0.058 0.754"}}], "notes_on_the_results": {"doubts": ["In the reference determinant of CCSD(T), TaMe2 is a mixture of spins (⟨S²⟩ is 1.10, against 0.75 for a pure doublet), which makes CCSD(T) and B2GP-PLYP-D3(BJ) less sure.", "The methods disagree on the spin of TaMe2⁻: the singlet is lower in r²SCAN-D4, by up to 0.03 eV. The relaxed TaMe2⁻ is taken as the triplet in every method.", "In the reference determinant of B2GP-PLYP-D3(BJ), TaMe2⁻ is a mixture of spins (⟨S²⟩ is 2.25, against 2.00 for a pure triplet), which makes B2GP-PLYP-D3(BJ) less sure.", "In the reference determinant of B2GP-PLYP-D3(BJ), TaMe2⁻ at the neutral's structure is a mixture of spins (⟨S²⟩ is 2.31, against 2.00 for a pure triplet), which makes B2GP-PLYP-D3(BJ) less sure.", "In ωB97M-V, TaMe2 at the anion's structure is a mixture of spins (⟨S²⟩ is 1.00, against 0.75 for a pure doublet), and no energy is corrected for that."]}, "run_times": ["ωB97X-D3(BJ) relaxations of a neutral species, with its vibrations, and its single points in four functionals and with spin–orbit coupling, and its ions at that structure, its Hartree–Fock orbitals and its dipole in small fields, in PySCF, 3 runs (4 to 9 atoms): 35 to 1,461 s each on 4 vCPUs (AMD EPYC).", "CCSD(T) in a quadruple-zeta basis, in PySCF, 6 runs (9 atoms): 170 to 599 s each on 8 vCPUs (AMD EPYC).", "search over the ions' shapes, conformers and spins, with the learned potential OrbMol-v2, 3 runs (4 to 9 atoms): 16 to 39 s each on 4 vCPUs (AMD EPYC).", "ωB97X-D3(BJ) relaxations of a cation, with its vibrations, and its single points in four functionals and with spin–orbit coupling, in PySCF, 3 runs (4 to 9 atoms): 17 to 721 s each on 4 vCPUs (AMD EPYC).", "ωB97X-D3(BJ) relaxations of an anion, with its vibrations, and its single points in four functionals and with spin–orbit coupling, in PySCF, 3 runs (4 to 9 atoms): 29 to 1,163 s each on 4 vCPUs (AMD EPYC).", "CCSD(T) in a quadruple-zeta basis, in PySCF, 6 runs (4 to 5 atoms): 9 to 420 s each on 4 vCPUs (AMD EPYC)."]}